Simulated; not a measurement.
{"material": "amorphous SiO₂/largely crystalline HfO₂ with an oxide layer of 75% V and 25% W", "family": "dipole layers between amorphous silica and largely crystalline hafnia", "design": {"dopant": "W", "codopant": "V", "share": 75}, "added_cations_1e14_per_cm2": {"V": 5.44, "W": 1.81}, "method": "Learned potentials made this structure. NEP89 quenched the two films, and PET-MAD relaxed them, and then, with every mass set to 25 u, melted the middle of the stack at 5000 K, held it at 3200 K for 4.5 ps, cooled it to 1400 K in 9 ps and then to 100 K, and relaxed it. r²SCAN at 500 eV (PAW, Γ point, dipole correction) then relaxed it for up to 12 steps, towards 0.12 eV/Å. Atoms tagged 0 stayed where the potentials put them, and those tagged 2 moved as one body. The undoped stacks' and crystalline oxides' values were calculated beforehand in the DFT code, with the same PAW files. A threshold shift is the vacuum step of a blank, which is the same stack with a layer of HfO₂, less this stack's.", "check_against_measurements": "This method missed its check: for six elements, differences between mean shifts were 0.32 V off, where 0.25 was allowed and predicting no change gives 0.44. That supports a large change's direction, and not its size. The other quantities are unchecked. No measured shift was compared for V. No measured shift was compared for W.", "limits": "There is no silicon channel, gate metal or fixed charge, and the layer was put at the interface by hand. The potentials have no explicit long-range electrostatics. PET-MAD's energies favour large dipoles more than r²SCAN's do, so it probably exaggerates differences between layers. The slab's free faces can set its gap. The melt's height is fixed by an assumed volume for each oxide, which the added thickness mostly repeats.", "note": "This is one small glass. Its step scatters from glass to glass by 0.6 to 1.2 V, depending on the layer, so only the mean of many is a prediction. A state's shares are as the DFT code divides it among the atoms, and another division would give other shares.", "zero_of_the_shifts": "The blank only adds HfO₂ to HfO₂, which should shift nothing, yet its vacuum step lies 0.26 ± 0.05 V from that of the stack with no layer, for an unknown cause. So the zero of these shifts is unsure by about that much, and those from the blank were mostly more negative than the measured ones. This layer's mean shift is negative from the blank and positive from the stack with no layer, so the calculation doesn't show which way it moves a threshold.", "threshold_shift_of_all_cells_V": {"mean": -0.19, "standard_error": 0.072, "cells": 119, "mean_from_the_stack_with_no_layer": 0.081}, "r2SCAN": {"vacuum_step_hafnia_less_silica_eV": -0.509, "slab_gap_eV": 1.087, "highest_filled_state_shares": {"O": 0.96, "Si": 0.0, "Hf": 0.04, "V": 0.0, "W": 0.0}, "lowest_empty_state_shares": {"O": 0.19, "Si": 0.0, "Hf": 0.01, "V": 0.79, "W": 0.01}, "threshold_shift_V": -1.876, "largest_force_left_eV_per_angstrom": 0.112, "dopants": {"V": {"effective_coordination_number": 3.69, "oxygen_bond_angstrom": 1.71, "share_of_its_oxygens_on_Si": 0.29, "share_of_its_oxygens_on_Hf": 0.33}, "W": {"effective_coordination_number": 4.78, "oxygen_bond_angstrom": 1.85, "share_of_its_oxygens_on_Si": 0.1, "share_of_its_oxygens_on_Hf": 0.8}}, "Si_O_Si_bridges": 41, "oxygens_on_one_Si": 14, "O_O_bonds": 0}, "structure_from_the_learned_potentials": {"cell_angstrom": [10.5, 10.5, 30.0], "elements": "O Si Si Si O O O Si O O O Si Si O Si O Si Si Si O Si O O Si O O O Si Si O O O O O Si O O Si O O Si O O O O Si O O Si O O O O Si O Si O O O Si Si O O Si O O O O O O O O Hf O O Hf O O O O Hf O O Hf Hf O Hf O O O Hf O Hf O O O O O Hf O Hf O O O Hf O O Hf O O Hf Hf O O Hf O O O O Hf Hf O O O O Hf O Hf O O Hf O O O Hf O O O Hf O Hf O O Hf O V O O O O O W V O O O W O V O O O O O V O V O O O O V O", "tags": "11100011111001000110111001011001110001011000001100101011000001110010000121212211121221122211111221212111221211112122221122111122221211222222112111111111111111111111111111111", "positions_angstrom": [[7.747, 10.094, 14.731], [4.024, 4.137, 11.395], [6.562, 7.181, 9.082], [1.159, 3.825, 5.9], [6.919, 7.622, 5.916], [6.469, 1.469, 6.137], [10.059, 4.085, 9.809], [9.356, 2.675, 10.25], [9.557, 0.119, 13.104], [7.942, 0.092, 10.995], [5.991, 8.291, 10.08], [8.874, 3.632, 6.226], [10.361, 4.846, 8.401], [3.501, 1.336, 16.475], [3.841, 4.795, 5.704], [1.033, 4.197, 7.487], [7.846, 0.888, 6.815], [7.185, 1.019, 9.865], [4.178, 10.344, 10.07], [4.77, 3.497, 5.305], [6.642, 5.604, 11.603], [9.816, 1.467, 9.297], [3.938, 0.71, 13.653], [8.081, 8.376, 6.8], [1.217, 0.791, 8.137], [8.027, 5.153, 12.346], [1.856, 8.238, 7.318], [1.847, 7.978, 17.911], [0.238, 0.128, 9.237], [8.982, 2.022, 6.519], [10.392, 9.069, 8.769], [5.583, 4.395, 11.727], [6.302, 9.366, 12.628], [5.804, 6.892, 12.212], [2.26, 1.358, 7.034], [3.602, 4.779, 7.303], [3.718, 9.927, 8.527], [0.153, 0.868, 12.117], [2.317, 4.683, 5.112], [7.713, 2.563, 10.196], [3.07, 1.381, 12.427], [7.567, 8.204, 8.359], [1.594, 2.268, 5.885], [10.159, 4.002, 5.274], [4.715, 6.122, 5.382], [6.066, 3.047, 6.188], [1.961, 7.496, 13.021], [5.596, 0.683, 9.947], [0.318, 7.854, 7.793], [0.245, 6.421, 8.567], [0.56, 10.454, 10.83], [8.157, 9.908, 6.258], [1.526, 1.188, 12.899], [4.162, 3.597, 8.245], [9.957, 2.297, 11.718], [5.518, 8.384, 11.614], [7.372, 3.883, 5.664], [3.384, 2.216, 7.846], [7.768, 0.681, 8.4], [3.17, 9.232, 7.151], [5.41, 7.195, 6.392], [3.941, 3.884, 9.8], [7.035, 5.954, 10.042], [8.026, 5.084, 18.244], [5.585, 6.609, 7.907], [2.811, 0.039, 6.258], [3.214, 0.888, 10.874], [9.612, 7.793, 6.672], [8.996, 4.578, 7.548], [4.389, 8.449, 6.46], [5.712, 3.369, 7.76], [3.29, 5.721, 14.563], [4.232, 0.01, 24.46], [3.098, 1.826, 19.134], [5.704, 0.011, 23.075], [2.507, 0.082, 20.397], [2.939, 8.768, 24.832], [8.224, 7.009, 22.88], [9.365, 8.293, 19.711], [4.405, 10.204, 20.427], [2.968, 3.471, 20.63], [8.228, 3.51, 22.882], [6.972, 8.665, 21.195], [4.232, 3.511, 24.462], [6.816, 5.263, 23.366], [8.282, 0.224, 19.037], [4.503, 2.629, 18.002], [5.699, 7.012, 23.073], [0.133, 1.76, 24.883], [0.132, 8.762, 24.885], [6.969, 0.11, 16.905], [0.558, 0.035, 19.293], [7.871, 2.268, 19.404], [6.829, 1.555, 20.977], [4.004, 5.287, 21.058], [2.979, 0.012, 22.874], [5.38, 8.759, 24.888], [1.836, 1.846, 21.298], [9.484, 3.51, 24.463], [8.928, 6.096, 14.632], [1.566, 5.265, 23.361], [5.094, 9.662, 16.138], [8.876, 9.726, 16.85], [1.614, 5.156, 21.318], [1.569, 1.762, 23.359], [0.448, 7.014, 23.07], [9.598, 5.7, 20.919], [6.819, 1.761, 23.368], [4.932, 3.289, 19.959], [2.823, 9.127, 18.566], [2.727, 6.85, 20.742], [8.105, 6.934, 20.813], [5.704, 3.512, 23.076], [6.778, 5.431, 21.215], [1.568, 8.763, 23.358], [0.453, 0.012, 23.069], [0.131, 5.262, 24.885], [5.377, 5.262, 24.888], [7.306, 6.369, 18.944], [10.252, 3.855, 20.953], [9.482, 7.011, 24.462], [8.23, 0.005, 22.882], [3.808, 4.677, 18.278], [1.157, 3.782, 19.445], [5.938, 1.477, 15.619], [6.293, 10.263, 20.225], [2.977, 3.513, 22.878], [9.487, 0.008, 24.462], [8.19, 5.263, 24.836], [8.193, 1.763, 24.837], [0.485, 4.948, 17.984], [2.937, 5.267, 24.832], [6.306, 9.22, 18.331], [9.172, 3.41, 14.591], [6.818, 8.761, 23.366], [2.972, 7.02, 22.876], [0.452, 3.513, 23.07], [2.94, 1.764, 24.831], [4.229, 7.013, 24.461], [5.381, 1.761, 24.888], [4.626, 8.242, 17.759], [1.941, 8.715, 21.163], [8.19, 8.76, 24.838], [5.443, 5.283, 19.673], [1.86, 5.097, 16.613], [2.159, 5.951, 13.174], [4.419, 7.161, 19.476], [0.192, 3.184, 16.912], [4.119, 9.138, 11.225], [4.447, 3.798, 16.09], [5.129, 6.487, 16.809], [9.754, 9.588, 18.603], [9.61, 2.404, 15.968], [8.324, 1.907, 17.014], [10.274, 8.61, 14.747], [6.921, 1.496, 12.959], [3.688, 5.374, 16.364], [9.008, 4.061, 19.123], [9.283, 4.96, 13.632], [3.48, 2.946, 12.338], [9.406, 2.142, 20.598], [10.435, 0.944, 15.494], [1.507, 6.705, 18.927], [6.068, 1.313, 18.356], [9.506, 9.953, 15.0], [6.737, 4.042, 18.242], [4.506, 0.659, 15.352], [3.068, 5.416, 11.745], [0.428, 8.581, 17.474], [9.18, 5.587, 17.246], [2.875, 7.454, 16.777], [7.578, 0.09, 12.764], [0.518, 5.186, 13.239]]}, "structure_after_r2SCAN": {"cell_angstrom": [10.5, 10.5, 30.0], "elements": "O Si Si Si O O O Si O O O Si Si O Si O Si Si Si O Si O O Si O O O Si Si O O O O O Si O O Si O O Si O O O O Si O O Si O O O O Si O Si O O O Si Si O O Si O O O O O O O O Hf O O Hf O O O O Hf O O Hf Hf O Hf O O O Hf O Hf O O O O O Hf O Hf O O O Hf O O Hf O O Hf Hf O O Hf O O O O Hf Hf O O O O Hf O Hf O O Hf O O O Hf O O O Hf O Hf O O Hf O V O O O O O W V O O O W O V O O O O O V O V O O O O V O", "tags": "11100011111001000110111001011001110001011000001100101011000001110010000121212211121221122211111221212111221211112122221122111122221211222222112111111111111111111111111111111", "positions_angstrom": [[7.729, 10.28, 14.63], [3.956, 4.262, 11.349], [6.528, 7.219, 9.079], [1.159, 3.825, 5.9], [6.919, 7.622, 5.916], [6.469, 1.469, 6.137], [10.058, 4.103, 9.807], [9.347, 2.691, 10.217], [9.52, 0.204, 13.038], [7.94, 0.096, 10.959], [5.944, 8.345, 10.054], [8.874, 3.632, 6.226], [10.361, 4.846, 8.401], [3.48, 1.644, 16.218], [3.841, 4.795, 5.704], [1.033, 4.197, 7.487], [7.846, 0.888, 6.815], [7.178, 1.037, 9.854], [4.159, 10.412, 10.042], [4.77, 3.497, 5.305], [6.566, 5.677, 11.596], [9.816, 1.484, 9.27], [3.999, 0.884, 13.452], [8.081, 8.376, 6.8], [1.217, 0.791, 8.137], [7.972, 5.249, 12.296], [1.856, 8.238, 7.318], [1.851, 8.305, 17.672], [0.226, 0.135, 9.222], [8.982, 2.022, 6.519], [10.392, 9.069, 8.769], [5.505, 4.475, 11.754], [6.268, 9.434, 12.597], [5.747, 6.972, 12.196], [2.26, 1.358, 7.034], [3.602, 4.779, 7.303], [3.718, 9.927, 8.527], [0.142, 0.912, 12.072], [2.317, 4.683, 5.112], [7.709, 2.581, 10.169], [3.021, 1.516, 12.313], [7.567, 8.204, 8.359], [1.594, 2.268, 5.885], [10.159, 4.002, 5.274], [4.715, 6.122, 5.382], [6.066, 3.047, 6.188], [1.887, 7.74, 12.692], [5.586, 0.727, 9.923], [0.318, 7.854, 7.793], [0.245, 6.421, 8.567], [0.545, 10.47, 10.81], [8.157, 9.908, 6.258], [1.518, 1.232, 12.845], [4.162, 3.597, 8.245], [9.958, 2.34, 11.678], [5.473, 8.46, 11.589], [7.372, 3.883, 5.664], [3.384, 2.216, 7.846], [7.768, 0.681, 8.4], [3.17, 9.232, 7.151], [5.41, 7.195, 6.392], [3.945, 3.912, 9.782], [6.975, 5.997, 10.042], [8.033, 5.396, 17.971], [5.585, 6.609, 7.907], [2.811, 0.039, 6.258], [3.188, 1.001, 10.775], [9.612, 7.793, 6.672], [8.996, 4.578, 7.548], [4.389, 8.449, 6.46], [5.712, 3.369, 7.76], [3.22, 6.048, 14.31], [4.271, 0.322, 24.185], [3.142, 2.156, 18.862], [5.744, 0.323, 22.8], [2.528, 0.392, 20.166], [2.979, 9.08, 24.557], [8.264, 7.322, 22.606], [9.452, 8.639, 19.586], [4.42, 10.514, 20.167], [2.994, 3.79, 20.355], [8.267, 3.822, 22.607], [6.983, 8.954, 20.931], [4.271, 3.823, 24.188], [6.855, 5.576, 23.092], [8.269, 0.523, 18.857], [4.539, 2.952, 17.734], [5.738, 7.324, 22.798], [0.172, 2.072, 24.608], [0.172, 9.074, 24.61], [6.959, 0.389, 16.72], [0.573, 0.4, 19.095], [7.856, 2.59, 19.187], [6.825, 1.888, 20.757], [4.036, 5.592, 20.786], [3.018, 0.324, 22.599], [5.419, 9.072, 24.613], [1.867, 2.168, 21.024], [9.523, 3.822, 24.188], [8.933, 6.363, 14.468], [1.605, 5.577, 23.086], [5.077, 9.957, 15.927], [8.849, 9.982, 16.709], [1.648, 5.47, 21.039], [1.608, 2.075, 23.085], [0.487, 7.326, 22.795], [9.641, 6.01, 20.606], [6.858, 2.073, 23.093], [4.976, 3.624, 19.66], [2.836, 9.449, 18.314], [2.752, 7.159, 20.489], [8.142, 7.243, 20.554], [5.743, 3.824, 22.801], [6.81, 5.738, 20.937], [1.608, 9.075, 23.083], [0.492, 0.324, 22.794], [0.17, 5.574, 24.61], [5.417, 5.574, 24.614], [7.337, 6.697, 18.674], [10.256, 4.15, 20.719], [9.521, 7.324, 24.188], [8.269, 0.317, 22.607], [3.788, 4.998, 18.004], [1.158, 4.084, 19.199], [5.954, 1.786, 15.448], [6.308, 10.575, 20.019], [3.016, 3.825, 22.604], [9.526, 0.321, 24.187], [8.23, 5.576, 24.561], [8.232, 2.075, 24.562], [0.501, 5.27, 17.77], [2.976, 5.579, 24.557], [6.287, 9.518, 18.12], [9.168, 3.644, 14.46], [6.857, 9.073, 23.091], [3.012, 7.333, 22.602], [0.491, 3.826, 22.795], [2.98, 2.076, 24.556], [4.268, 7.325, 24.186], [5.42, 2.073, 24.614], [4.617, 8.547, 17.515], [1.966, 9.028, 20.894], [8.23, 9.073, 24.564], [5.479, 5.616, 19.414], [1.837, 5.381, 16.356], [2.103, 6.208, 12.936], [4.434, 7.472, 19.219], [0.205, 3.438, 16.749], [4.083, 9.23, 11.209], [4.433, 4.116, 15.786], [5.103, 6.795, 16.537], [9.775, 9.924, 18.45], [9.649, 2.632, 15.809], [8.34, 2.178, 16.825], [10.32, 8.809, 14.684], [6.848, 1.576, 12.817], [3.666, 5.674, 16.125], [8.98, 4.369, 18.878], [9.278, 5.182, 13.511], [3.304, 3.107, 12.257], [9.416, 2.442, 20.332], [10.451, 1.139, 15.352], [1.521, 7.018, 18.67], [6.074, 1.617, 18.147], [9.524, 10.138, 14.924], [6.728, 4.385, 17.922], [4.525, 0.956, 15.152], [3.048, 5.595, 11.558], [0.428, 8.934, 17.294], [9.217, 5.892, 17.003], [2.85, 7.762, 16.527], [7.532, 0.169, 12.726], [0.482, 5.416, 13.034]]}, "run_times": ["melt and quench of 2 cells with the learned potential PET-MAD, 64 runs (173 atoms): 3,516 to 6,441 s each on 4 vCPUs (AMD EPYC).", "r²SCAN relaxation, 128 runs (173 atoms): 107 to 1,546 s each on 16 vCPUs (AMD EPYC, Intel Xeon).", "HSE06 single point, 4 runs (173 atoms): 647 to 3,188 s each on 16 vCPUs (AMD EPYC, Intel Xeon)."]}